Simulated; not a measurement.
{"formula": "Ba2ZrTiO6", "space_group": "Fm-3m", "property": "a calculation that gave no result", "of": {"calculation": "a search for hops in a learned potential", "settings": {"ion": "O", "by": "interstitial"}}, "method": {"name": "a search for hops in a learned potential, for the crystal as relaxed in r²SCAN", "program": "UPET 0.3.1, and the DFT code"}, "notes": ["The remaining notes are on the crystal's structure and ground state.", "The gap in r²SCAN is typically 20 to 30% too narrow, by our tests."], "structure": {"cell": {"a": 8.191}, "sites": [["Ba", "8c", 0.25, 0.25, 0.25], ["Zr", "4a", 0, 0, 0], ["Ti", "4b", 0.5, 0.5, 0.5], ["O", "24e", 0.2573, 0, 0]], "relaxed_in": "r²SCAN", "starting_structure": "a calculated one from the Open Quantum Materials Database"}, "ground_state": {"method": "r²SCAN", "program": "dft", "energy_above_hull_meV_per_atom": 1, "magnetic_order": "none"}, "notes_on_the_results": {"notes": ["No barrier is given for interstitial O, since the search in the learned potential failed to reach the saddle of a hop that may decide the barrier, and a second search, in PET-OMat, gave no sound path either. So DFT had no sound path to calculate. The search ran in the learned potential PET-MAD, in a supercell of 80 atoms that repeats every 11.6 Å, with the crystal's lattice held. The interstitial and its saddles were then relaxed again in a cell of 320 atoms (16.4 Å), whose energies are given. The potential has no notion of charge. The interstitial is at (0.11, 0.29, 0.50), with 1 Zr at 2.05 Å and 1 O at 1.45 Å. Energies are counted from the interstitial's lowest form. The lowest hops are one in which 2 atoms move together, by 0.98 and 0.98 Å, with its saddle at 0.02 eV; another in which 2 atoms move together, by 0.98 and 0.98 Å, at 0.39 eV; one in which 2 atoms move together, by 2.89 and 2.58 Å, at 0.81 eV; one in which 2 atoms move together, by 2.89 and 0.98 Å, at 0.82 eV in the smaller cell; one in which 2 atoms move together, by 3.19 and 0.98 Å, at 0.84 eV in the smaller cell. A saddle that is given only for the smaller cell couldn't be followed into the larger. Of 25 candidate hops, 5 were followed to a saddle. As the potential relaxes them, without DFT, the hops that it followed to a saddle cross the crystal in all three directions at 0.81 eV, which is at best an upper limit. That figure doesn't count as a value. Halfway along, and roughly relaxed by the potential in the smaller cell, one hop whose saddle wasn't reached lies at 0.03 eV. The search broke down there, so that is no result. Its band had its highest image at 23.26 eV when given up, which is no result either. The search was then repeated with PET-OMat as the potential. As the potential relaxes them, without DFT, the hops that it followed to a saddle cross the crystal in all three directions at 0.63 eV, which is at best an upper limit. That figure doesn't count as a value. Halfway along, and roughly relaxed by the potential in the smaller cell, one hop whose saddle wasn't reached lies at 0.06 eV (though its saddle is probably over 0.45). The search broke down there, so that is no result. Its band had its highest image at 0.69 eV when given up, which is no result either. Every barrier, place, length and energy here, but the perfect crystal's, comes from structures that the learned potential relaxed and DFT didn't. Fixed settings of the search for hops, unless a run says otherwise: BFGS relaxes the defect's forms to 0.015 eV/Å or for 150 steps, whichever comes first. A band starts with 5 to 9 images between its ends, and has springs of 1 eV/Å² and the improved tangent. FIRE moves it to 0.3 eV/Å or for 25 steps, and then, with its top image climbing and looser limits for the others, to 0.04 eV/Å or for 80 steps. A band that passes a resting place is split there. A top image that hasn't settled is then moved on its own, by BFGS. A hop is given up if its ends relax to other places, if over 0.12 eV/Å is left on its top image, or if an atom jumps over 2.2 Å between images. In a larger cell BFGS relaxes each form and saddle to 0.01 eV/Å or for 110 steps, with a saddle kept from moving along its band. Any band still running 120 minutes into the search is stopped, and so is any relaxation at 180 minutes. Within one search, any second potential only recalculates the energies, with no atom moved, and its figures aren't given here.", "In hindsight, the atoms don't move in step in the hops whose moves are 2.89 and 2.58 Å; and 2.89 and 0.98 Å, though they're said to move together. At the top of each path, at least one of them has under a third of the fastest one's pace, for the length of its move."]}, "run_times": {"this_calculation": ["The learned potential PET-MAD, relaxations and nudged elastic bands for an interstitial's hops (81 atoms, at least 5 paths, minima and saddles relaxed again with 321 atoms): 1.8 h on 16 vCPUs (AMD EPYC).", "The learned potential PET-OMat, relaxations and nudged elastic bands for an interstitial's hops (81 atoms, at least 11 paths, minima and saddles relaxed again with 321 atoms): 33 min on 16 vCPUs (AMD EPYC).", "Together these used 37 vCPU-hours."]}}